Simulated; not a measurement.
{"formula": "Rb2LiLaBr6", "space_group": "P2_1/c", "property": "spin–orbit splittings at the band edges", "method": {"name": "r²SCAN with spin–orbit coupling", "program": "dft", "known_error": "In our tests on 11 semiconductors with no atom heavier than tellurium, r²SCAN's split-off energies were typically 5% under the measured ones (in Carrier and Wei, arXiv:cond-mat/0403409), while its gaps are usually too narrow, and its spin splittings have had only one test against measurement (Sakano et al., arXiv:1205.3005)."}, "notes": ["The bands, and so the gap, were made self-consistent with spin–orbit coupling, with no atom moved.", "The crystal has an inversion, which with time reversal keeps every level twofold, so no band's spins are split.", "Coordinates of k are in the reciprocal axes of the conventional cell.", "The remaining notes are on the crystal's structure and ground state.", "The gap of a halide in r²SCAN+rVV10 is typically 25 to 35% too narrow, by our tests."], "structure": {"cell": {"a": 7.655, "b": 7.95, "c": 13.359, "beta": 124.43}, "sites": [["Rb", "4e", 0.229, 0.0639, 0.7484], ["Li", "2a", 0, 0, 0], ["La", "2d", 0.5, 0, 0.5], ["Br", "4e", 0.1513, 0.2091, 0.4601], ["Br", "4e", 0.256, 0.6948, 0.4627], ["Br", "4e", 0.3161, 0.0105, 0.2401]], "relaxed_in": "r²SCAN+rVV10", "starting_structure": "a calculated one from the Alexandria database"}, "values": {"r²SCAN_gap_without_the_coupling_eV": 4.53, "r²SCAN_gap_with_the_coupling_eV": 4.4, "valence_top_at": "near k = (0.08, 0, 0)", "conduction_bottom_at": "near k = (0.08, 0, 0)", "valence_spin_splitting_meV": 0, "valence_spin_splitting_coefficient_α_eV_Å": 0, "conduction_spin_splitting_meV": 0, "conduction_spin_splitting_coefficient_α_eV_Å": 0}, "ground_state": {"method": "r²SCAN+rVV10", "program": "dft", "energy_above_hull_meV_per_atom": 43, "magnetic_order": "none"}, "notes_on_the_results": {"notes": ["Without the coupling, neither edge is a threefold level that lies clear of the other bands, so no split-off energy is given."]}, "run_times": {"this_property": ["r²SCAN single point (20 atoms, 18 k-points): 21 s on 4 vCPUs (Intel Xeon).", "r²SCAN single point (20 atoms, 75 k-points): 10 s on 16 vCPUs (Intel Xeon).", "r²SCAN single point with band energies, 3 runs (20 atoms, 18 k-points): from 16 s (bands at 28 k-points) to 21 s (bands at 17 k-points) on 16 vCPUs (Intel Xeon), summing to 56 s.", "r²SCAN+SOC single point with band energies (20 atoms, 18 k-points, with a search for the band edges over many further k-points): 18 s on 16 vCPUs (AMD EPYC).", "Together these used 24 vCPU-minutes."]}}